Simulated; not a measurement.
{"formula": "Zr6MnFe5", "space_group": "Immm", "property": "magnetic ground state among collinear orders", "method": {"name": "r²SCAN", "program": "dft", "known_error": "On metals of V to Ni other than oxides and halides in our tests, it told rightly whether a magnet has a net moment or is an antiferromagnet in 82 of 96, made strong magnets' net moments 14% too large on average, and gave moments to 13 of 22 that have no magnetic order. Its competing phases and elements may have used any of our builds. Put on one zero, their energies agreed within 0.13 meV per atom in nine of ten, but about one magnetic run in fifty ended in another state."}, "notes": ["The moments are spins alone, and a site's is that within a sphere whose radius is about 0.4 of its atom's shortest bond.", "A label such as Zr1 counts that element's sites, in the structure's order.", "Moments that are too large can reverse the polarisation's sign, as they do in iron.", "r²SCAN puts the magnetic metals Cr, Fe and Co too low in energy beside many of their compounds, so one that has been made can seem unstable, most of all where that element is among its competing phases.", "In our tests r²SCAN made most magnetic metals' net moments too large, a few by over half. A weak moment can be several times too large, and even a large one may not be real."], "caution": "Some of these results are doubtful; see the notes after them.", "structure": {"cell": {"a": 4.567, "b": 6.512, "c": 13.765}, "sites": [["Zr", "4g", 0, 0.2597, 0], ["Zr", "8l", 0, 0.2454, 0.3299], ["Mn", "2b", 0, 0.5, 0.5], ["Fe", "2c", 0.5, 0.5, 0], ["Fe", "4i", 0, 0, 0.1588], ["Fe", "4j", 0.5, 0, 0.3322]], "relaxed_in": "r²SCAN", "starting_structure": "a guess, made by putting other elements into a known structure and scaling its cell"}, "values": {"magnetic_order": "ferrimagnetic", "kind_of_order_is_decided_in_this_method": true, "net_moment_μB_per_formula_unit": 7.16, "magnetisation_T": 0.41, "site_moments_μB": {"Zr1": -0.56, "Zr2": -0.56, "Mn": 3.56, "Fe1": 2.04, "Fe2": 2.15, "Fe3": 1.91}, "spin_polarisation_at_fermi_level_percent": -21, "list_of_orders": [{"order": "parallel spins on Mn, Fe1, Fe2 and Fe3 with Zr1 and Zr2 opposed", "energy_meV_per_magnetic_atom": 0}, {"order": "spins opposed in none of the Fe2–Mn pairs at 3.17 Å, all of the Fe1–Mn pairs at 3.24 Å, all of the Fe2–Fe3 pairs at 3.24 Å and none at 3.31 Å", "energy_meV_per_magnetic_atom": 29}, {"order": "spins opposed in half of the Fe2–Mn pairs at 3.17 Å, none of the Fe1–Mn pairs at 3.24 Å, none of the Fe2–Fe3 pairs at 3.24 Å and half at 3.31 Å", "energy_meV_per_magnetic_atom": 34}, {"order": "spins opposed in all of the Fe2–Mn pairs at 3.17 Å, none of the Fe1–Mn pairs at 3.24 Å, all of the Fe2–Fe3 pairs at 3.24 Å and none at 3.31 Å", "energy_meV_per_magnetic_atom": 105}, {"order": "Fe opposed to Mn (spins opposed in all of the Fe2–Mn pairs at 3.17 Å, all of the Fe1–Mn pairs at 3.24 Å, none of the Fe2–Fe3 pairs at 3.24 Å and none at 3.31 Å)", "energy_meV_per_magnetic_atom": 106}]}, "ground_state": {"method": "r²SCAN", "program": "dft", "energy_above_hull_meV_per_atom": 116}, "notes_on_the_results": {"notes": ["By their coarse meshes of k-points, the list's energies can be several meV off.", "The polarisation is averaged over about 0.1 eV, and is negative since it favours the minority spin.", "This is the lowest state found from 36 collinear starts. The list's distances and energies, per Mn or Fe atom, are from rougher runs with fewer k-points, on the structure relaxed from parallel spins. With the two compared states relaxed and with the full k-points, the best other state whose large spins aren't parallel lies 21 meV per Mn or Fe atom higher. The list leaves out further states, from +42 up.", "The best other state, which lay at +29 meV per Mn or Fe atom in the rougher runs, has relaxed into a structure that differs from the ground state's by a strain of up to 1.7% and shifts of up to 0.02 Å. A start with parallel spins that is relaxed from there reaches no clearly lower form."]}}